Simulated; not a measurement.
{"formula": "Ba3Fe2PtO9", "space_group": "C2/m", "property": "relaxed structure and formation energy", "method": {"name": "r²SCAN", "program": "our DFT code", "known_error": "On oxides and halides in our tests, it missed measured formation enthalpies by 0.07 eV per atom and volumes by 1% on average. Its competing phases and elements may have used any of our builds. Put on one zero, their energies agreed within 0.13 meV per atom in nine of ten, but about one magnetic run in fifty ended in another state."}, "notes": ["A learned potential took the relaxation's first steps, and DFT finished it. No distortion of lower symmetry was looked for, except any that an order of spins or orbitals brings, so the crystal may be unstable against one.", "The values with spin–orbit coupling rest on a further run, with no atom moved and the spins started along c. All the others leave it out. In our tests on six compounds, our DFT code and VASP differed by 0.01 eV per atom on average in the coupling's effect on the formation energy.", "The hull is built from a list of measured and predicted phases of these elements, in the same method. Most of those were relaxed by a learned potential and then loosely by DFT, which in a few left the potential's cell as it was.", "In our tests the cohesive energies of 22 transition metals missed by 0.4 eV per atom on average, and a compound carries its elements' errors in proportion.", "The states at the Fermi level are averaged over about 0.1 eV.", "A label such as Ba1 counts that element's sites, in the structure's order.", "Without a U, r²SCAN can turn an insulating oxide or halide with moments into a metal.", "r²SCAN can give a metal moments that are too large, or that the real one lacks, and can choose the wrong order."], "caution": "Some of these results are doubtful; see the notes after them.", "structure": {"cell": {"a": 16.879, "b": 5.619, "c": 9.789, "beta": 124.99}, "sites": [["Ba", "2a", 0, 0, 0], ["Ba", "2d", 0, 0.5, 0.5], ["Ba", "4i", 0.1666, 0, 0.5004], ["Ba", "4i", 0.3321, 0, 0.0006], ["Fe", "4i", 0.0782, 0, 0.7452], ["Fe", "4i", 0.416, 0, 0.7546], ["Pt", "4i", 0.2522, 0, 0.2528], ["O", "2b", 0, 0.5, 0], ["O", "2c", 0, 0, 0.5], ["O", "4i", 0.1686, 0, 0.0014], ["O", "4i", 0.3373, 0, 0.5062], ["O", "8j", 0.0041, 0.2367, 0.7493], ["O", "8j", 0.164, 0.2418, 0.7481], ["O", "8j", 0.1663, 0.2491, 0.2507]], "relaxed_in": "r²SCAN", "before_relaxation": {"source": "a calculated one from the Alexandria database", "space_group": "P-3m1", "cell": {"a": 5.761, "c": 7.089}, "sites": [["Ba", "1a", 0, 0, 0], ["Ba", "2d", "1/3", "2/3", 0.3309], ["Fe", "2d", "1/3", "2/3", 0.8465], ["Pt", "1b", 0, 0, 0.5], ["O", "3e", 0.5, 0, 0], ["O", "6i", 0.1648, 0.8352, 0.6638]]}}, "values": {"formation_energy_eV_per_atom": -2.014, "energy_above_hull_meV_per_atom": 74, "cohesive_energy_eV_per_atom": 5.13, "band_gap_eV": 0.0, "states_at_fermi_level_per_eV_per_atom": 0.36, "unenhanced_sommerfeld_coefficient_mJ_per_K2_per_mol_of_atoms": 0.84, "density_g_per_cm3": 7.53, "volume_Å3_per_atom": 12.68, "magnetic_order": "antiferromagnetic", "kind_of_order_is_decided_in_this_method": false, "net_moment_μB_per_formula_unit": 0.0, "formation_energy_with_spin_orbit_eV_per_atom": -2.025, "band_gap_with_spin_orbit_eV": 0.0, "states_at_fermi_level_with_spin_orbit_per_eV_per_atom": 0.32, "dimensions_of_bonding": 3, "is_polar": false, "nearest_neighbours_Å": {"Fe–O": 1.84, "Pt–O": 2.01, "Ba–O": 2.76}, "neighbours": {"Ba1, Ba2, Ba3 and Ba4": "12 O at 2.76 to 2.85 Å [BaO₁₂ cuboctahedron]", "Fe1": "6 O (2 at 1.84, 3 at 1.97 and 1 at 2.06 Å) [FeO₆ octahedron, uneven bonds]", "Fe2": "6 O at 1.96 to 2.12 Å [FeO₆ octahedron]", "Pt": "6 O (2 at 2.01, 1 at 2.02 and 3 at 2.03 Å) [PtO₆ octahedron]", "O1 and O2": "2 Fe at 1.97 Å (180° apart) and 4 Ba at 2.81 to 2.84 Å", "O3, O4, O6 and O7": "1 Pt at 2.01 to 2.03 Å, 1 Fe at 1.96 to 2.06 Å (Pt–O–Fe 178°) and 4 Ba at 2.76 to 2.85 Å", "O5": "2 Fe at 1.84 and 2.12 Å (178° apart) and 4 Ba (2 at 2.82, 1 at 2.83 and 1 at 2.84 Å)"}, "shortest_distances_of_other_pairs_Å": {"Ba–Fe": 3.38, "Ba–Pt": 3.43, "Fe–Fe": 3.93, "Ba–Ba": 3.94, "Fe–Pt": 3.96}, "lowest_mixture_of_other_formulas": [{"formula": "BaFeO3", "space_group": "R3m", "share_of_atoms": 0.667, "formation_energy_eV_per_atom": -2.263}, {"formula": "BaPtO3", "space_group": "P6_3cm", "share_of_atoms": 0.333, "formation_energy_eV_per_atom": -1.738, "structure_is_by_analogy": true}], "energy_above_that_mixture_meV_per_atom": 74}, "notes_on_the_results": {"notes": ["The crystal's relaxation began in space group P-3m1 with 15 atoms in the primitive cell, and didn't keep that symmetry.", "Through their 12 O, Ba1 and Ba2 each share faces with 6 Ba, 6 Fe and 2 Pt, and corners with 12 Ba. Through their 12 O, Ba3 and Ba4 each share faces with 6 Ba, 5 Fe and 3 Pt, and corners with 12 Ba. Through its 6 O, each Fe shares faces with 8 Ba, and corners with 3 Fe (Fe–O–Fe 178 to 180°) and 3 Pt. Through its 6 O, Pt shares faces with 8 Ba, and corners with 6 Fe.", "The formation energy is relative to bcc Ba, ferromagnetic bcc Fe, fcc Pt and O₂ molecules.", "Another structure of this formula, one built by analogy with a form of Ba₃Fe₂TiO₉, in space group P6_3mc, lies 71 meV per atom below the crystal. That structure has a formation energy of −2.085 eV per atom and 13.1 Å³ per atom, and is listed with 30 atoms in its primitive cell. On its own mesh of k-points, that structure's gap is 1.0 eV in r²SCAN (a full calculation may find another magnetic order, and a gap that differs by about 1 eV).", "The magnetic order is undecided, since the lowest states are too close to rank with confidence.", "Against the structure on which the magnetic orders were first compared, the lowest one's relaxation shifts atoms by up to 0.10 Å."]}, "run_times": {"relaxation_and_ground_state": ["The learned potential PET-OMat, first guess at the structure, which DFT may not use (15 atoms): 12 s on 4 vCPUs (AMD EPYC).", "Our DFT code, r²SCAN single point, 6 runs (15 atoms): from 11 s (144 k-points, light settings) to 41 s (144 k-points, spin-polarised, light settings) on 4 vCPUs (Intel Xeon), summing to 1.9 min.", "Our DFT code, r²SCAN single point, 17 runs (spin-polarised): from 9 s (30 atoms, 72 k-points, light settings) to 4.9 min (60 atoms, 288 k-points) on 16 vCPUs (Intel Xeon), summing to 11 min.", "Our DFT code, r²SCAN relaxation, 6 runs (spin-polarised): from 44 s (15 atoms, 288 k-points, 10 steps) to 2.3 min (60 atoms, 80 k-points, 9 steps) on 16 vCPUs (Intel Xeon), summing to 7.7 min.", "Our DFT code, r²SCAN single point with band energies (60 atoms, 288 k-points, bands at 102 k-points, spin-polarised): 3.9 min on 16 vCPUs (AMD EPYC).", "Our DFT code, r²SCAN single point with density of states (60 atoms, 30 k-points, 240-point k-mesh for the density of states, spin-polarised): 2.6 min on 16 vCPUs (Intel Xeon).", "Our DFT code, r²SCAN+SOC single point with density of states (60 atoms, 30 k-points, 240-point k-mesh for the density of states): 7.9 min on 16 vCPUs (Intel Xeon).", "Together these used 9.0 vCPU-hours."]}}